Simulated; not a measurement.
{"formula": "HfNbGe", "space_group": "Pnma", "property": "relaxed structure and formation energy", "method": {"name": "r²SCAN", "program": "dft", "known_error": "On alloys and other crystals with few anions or none in our tests, it missed measured formation enthalpies by 0.05 eV per atom and volumes by 1.5% on average. Its competing phases and elements may have used any of our builds. Put on one zero, their energies agreed within 0.13 meV per atom in nine of ten, but about one magnetic run in fifty ended in another state."}, "notes": ["A learned potential took the relaxation's first steps, and DFT finished it. No distortion of lower symmetry was looked for, except any that an order of spins or orbitals brings, so the crystal may be unstable against one.", "The values with spin–orbit coupling rest on a further run, with no atom moved. All the others leave it out.", "The hull is built from a list of measured and predicted phases of these elements, in the same method. Most of those were relaxed by a learned potential and then loosely by DFT, which in a few left the potential's cell as it was.", "In our tests the cohesive energies of 22 transition metals missed by 0.4 eV per atom on average, and a compound carries its elements' errors in proportion.", "The states at the Fermi level are averaged over about 0.1 eV.", "The formation energy is relative to hcp Hf, bcc Nb and diamond Ge."], "caution": "Some of these results are doubtful; see the notes after them.", "values": {"formation_energy_eV_per_atom": -0.696, "energy_above_hull_meV_per_atom": 0, "cohesive_energy_eV_per_atom": 6.25, "band_gap_eV": 0.0, "states_at_fermi_level_per_eV_per_atom": 0.46, "unenhanced_sommerfeld_coefficient_mJ_per_K2_per_mol_of_atoms": 1.09, "density_g_per_cm3": 10.46, "volume_Å3_per_atom": 18.2, "magnetic_order": "none", "formation_energy_with_spin_orbit_eV_per_atom": -0.696, "band_gap_with_spin_orbit_eV": 0.0, "states_at_fermi_level_with_spin_orbit_per_eV_per_atom": 0.47, "dimensions_of_bonding": 3, "is_polar": false, "nearest_neighbours_Å": {"Nb–Ge": 2.64, "Hf–Ge": 2.78}, "neighbours": {"Hf": "5 Ge (2 at 2.78, 2 at 2.84 and 1 at 2.97 Å), 6 Nb at 3.04 to 3.50 Å and 4 Hf (2 at 3.42 and 2 at 3.63 Å)", "Nb": "4 Ge (2 at 2.64, 1 at 2.70 and 1 at 2.78 Å), 2 Nb at 2.76 Å and 6 Hf at 3.04 to 3.50 Å", "Ge": "4 Nb (2 at 2.64, 1 at 2.70 and 1 at 2.78 Å) and 5 Hf (2 at 2.78, 2 at 2.84 and 1 at 2.97 Å)"}, "shortest_distances_of_other_pairs_Å": {"Ge–Ge": 3.63}, "lowest_mixture_of_other_formulas": [{"formula": "Hf3Nb2Ge3", "space_group": "P6_3/mcm", "share_of_atoms": 0.889, "formation_energy_eV_per_atom": -0.728, "structure_is_from": "our own calculations"}, {"formula": "Nb", "share_of_atoms": 0.111}], "energy_above_that_mixture_meV_per_atom": -48}, "structure": {"cell": {"a": 7.025, "b": 3.635, "c": 8.554}, "sites": [["Hf", "4c", 0.0491, 0.25, 0.1641], ["Nb", "4c", 0.1299, 0.25, 0.5579], ["Ge", "4c", 0.2483, 0.25, 0.8576]], "relaxed_in": "r²SCAN", "before_relaxation": {"source": "a guess, made by putting other elements into another crystal's structure, and relaxing or resizing it with learned potentials", "space_group": "Pnma", "cell": {"a": 7.038, "b": 3.625, "c": 8.552}, "sites": [["Hf", "4c", 0.0495, 0.25, 0.1661], ["Nb", "4c", 0.1309, 0.25, 0.5597], ["Ge", "4c", 0.2493, 0.25, 0.8593]]}}, "notes_on_the_results": {"notes": ["Another structure of this formula, one built by analogy with a form of HfVGe, in space group P4/nmm, lies 16 meV per atom above the crystal.", "Not all of this formula's structures in our list were calculated, and another may lie nearer to the crystal in energy than the one that is 16 meV per atom higher.", "The relaxed crystal is itself among the listed phases, one built by analogy with a form of ZrMnGe.", "No lower state came from starting with parallel or opposed spins."]}, "run_times": {"relaxation_and_ground_state": ["The learned potential PET-MAD, first guess at the structure, which DFT may not use (12 atoms): 12 s on 4 vCPUs (AMD EPYC).", "r²SCAN single point, 9 runs (12 atoms): from 12 s (40 k-points, spin-polarised) to 49 s (168 k-points, spin-polarised, light settings) on 4 vCPUs (AMD EPYC), summing to 3.9 min.", "r²SCAN single point, 3 runs (spin-polarised, light settings): from 11 s (12 atoms, 168 k-points) to 31 s (24 atoms, 72 k-points) on 16 vCPUs (AMD EPYC), summing to 69 s.", "r²SCAN relaxation (12 atoms, 168 k-points, 6 steps): 14 s on 16 vCPUs (AMD EPYC).", "r²SCAN single point with band energies (12 atoms, 192 k-points, bands at 200 k-points): 12 s on 16 vCPUs (AMD EPYC).", "r²SCAN single point with density of states (12 atoms, 108 k-points, 864-point k-mesh for the density of states): 11 s on 16 vCPUs (AMD EPYC).", "r²SCAN+SOC single point with density of states (12 atoms, 108 k-points, 864-point k-mesh for the density of states): 42 s on 16 vCPUs (AMD EPYC).", "Together these used 56 vCPU-minutes."]}}